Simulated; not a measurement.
{"formula": "FeCuSb6", "space_group": "C2/m", "property": "orbital make-up of the electronic states", "method": {"name": "r²SCAN, with Löwdin's projections of the states", "program": "our DFT code", "known_error": "In our tests on 61 crystals, our DFT code and VASP agreed within 0.05 eV on a centre and 1 point on a share nine times in ten, but another choice of orbitals often changes a share by 10 to 60% of itself, and typically moves a centre by 0.1 eV, or by 0.3 for an early metal's d and 0.7 for a metal's p."}, "notes": ["Our DFT code projects the states on free atoms' orbitals, made orthogonal by Löwdin's method, and our own script averages over energy, so counts and shares are approximate.", "A shell's centre is the mean energy of the middle 80% of its filled states, over all its element's atoms, and its marks are the means around their 10% and 90% points. Its count includes its share of the bonds, so a formally empty shell has one too.", "Energies are from the Fermi level, and states are counted down to −12 eV, or −17 for Sb 5s and Sb 5p. A shell may have gaps between its marks, so its centre is a mean and needn't be a level. Weight in a distant band can pull a mark far out, and the centre too.", "Densities of states are of both spins, and are converged to about 5%, except beside narrow peaks and in dips. Those at the Fermi level are averaged over about 0.1 eV, so beside a steep edge they take in its tail.", "The rest of the states lies in shells that aren't named, such as most elements' outer s, or in no orbital, as between the atoms. Most metals' empty p shells aren't projected on, so their neighbours' counts and shares take in part of that weight.", "These states are calculated without spin–orbit coupling, which would split Sb 5p.", "The remaining notes are on the crystal's structure and ground state.", "r²SCAN puts the magnetic metals Cr, Fe and Co too low in energy beside many of their compounds, so one that has been made can seem unstable, most of all where that element is among its competing phases.", "r²SCAN can give a metal moments that are too large, or that the real one lacks, and can choose the wrong order."], "caution": "The crystal's structure or ground state is in some doubt; see the notes after the results.", "structure": {"cell": {"a": 13.024, "b": 9.187, "c": 9.226, "beta": 134.62}, "sites": [["Fe", "4e", 0.25, 0.25, 0], ["Cu", "4f", 0.25, 0.25, 0.5], ["Sb", "4i", 0.1519, 0, 0.3082], ["Sb", "4i", 0.1721, 0, 0.0146], ["Sb", "8j", 0.0088, 0.3423, 0.8476], ["Sb", "8j", 0.1562, 0.1622, 0.6652]], "relaxed_in": "r²SCAN", "starting_structure": "a calculated one from the Alexandria database"}, "values": {"filled_shells": {"Fe 3d": {"electrons_per_atom": 7.1, "centre_eV": -1.62, "lower_mark_eV": -3.4, "upper_mark_eV": -0.6}, "Cu 3d": {"electrons_per_atom": 9.7, "centre_eV": -3.95, "lower_mark_eV": -4.7, "upper_mark_eV": -3.1}, "Sb 5s": {"electrons_per_atom": 1.7, "centre_eV": -9.46, "lower_mark_eV": -11.8, "upper_mark_eV": -4.8}, "Sb 5p": {"electrons_per_atom": 3.3, "centre_eV": -3.29, "lower_mark_eV": -7.5, "upper_mark_eV": -1.1}}, "states_at_the_fermi_level_per_eV_per_atom": 0.34, "mean_states_per_eV_per_atom_in_ranges_from_the_fermi_level": {"−1.5 to 0 eV": 0.64, "−0.3 to 0 eV": 0.29, "0 to 0.3 eV": 0.42, "0 to 1.5 eV": 0.44}, "shares_at_the_fermi_level_percent": {"Sb 5p": 55, "Fe 3d": 25, "Sb 5s": 9, "Cu 3d": 7, "the rest": 4}, "states_at_the_fermi_level_per_eV_per_atom_of_its_element": {"Fe 3d": 0.68, "Cu 3d": 0.19, "Sb 5s": 0.04, "Sb 5p": 0.25}}, "ground_state": {"method": "r²SCAN", "program": "our DFT code", "energy_above_hull_meV_per_atom": 64, "magnetic_order": "ferromagnetic", "kind_of_order_is_decided_in_this_method": false}, "notes_on_the_results": {"notes": ["Within 1.5 eV of the Fermi level the density of states, per eV and atom and averaged over about 0.1 eV, is highest (0.97) at the lower end of that range. Within 1.5 eV of the Fermi level it is lowest (0.29) at −0.20 eV.", "The remaining notes are on the crystal's structure and ground state.", "The magnetic order is undecided, since the lowest states are too close to rank with confidence."]}, "run_times": {"this_property": ["Our DFT code, r²SCAN single point with density of states (16 atoms, 6×6×6 k-mesh, 10×10×10 k-mesh for the density of states, spin-polarised): 4.2 min on 16 vCPUs (AMD EPYC)."]}}